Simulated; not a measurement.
{"formula": "LaEuCoH6", "space_group": "F-43m", "property": "electric field gradients and quadrupole couplings", "method": {"name": "r²SCAN", "program": "dft", "known_error": "In our tests on 74 crystals, none a known magnet or with a U, 83 quadrupole couplings lay typically 10% from the measured ones, but small ones can be far off, and in four salts with nearly degenerate d orbitals Fe's Mössbauer splittings were mostly 1.6 to 3 times too large."}, "notes": ["The gradients are for atoms at rest. Vzz is the tensor's principal value of largest size. A coupling is the size of eQVzz/h, for the isotope's tabulated quadrupole moment Q (Stone, IAEA, INDC(NDS)-0833, 2021).", "Spin–orbit coupling is left out, which can move the gradients at and beside Eu. In our tests it moved some heavy elements' by next to nothing, and Bi's in Bi₂Se₃ by over half.", "The gradients are those of the magnetic state, whose order, uneven filling of the orbitals or slight distortion can give a site a gradient or an asymmetry that the structure's symmetry forbids. Where it makes a site's atoms differ, the largest is given. An NQR line leaves out the hyperfine field of that order, which would split it.", "Our tests had no ²H.", "The remaining notes are on the crystal's structure and ground state.", "r²SCAN can make the volume of a compound of divalent Eu 5% too small.", "r²SCAN can give a metal moments that are too large, or that the real one lacks, and can choose the wrong order.", "r²SCAN puts the magnetic metals Cr, Fe and Co too low in energy beside many of their compounds, so this crystal's energy above the hull may be too high."], "caution": "The crystal's structure or ground state is in some doubt; see the notes after the results.", "values": {"sites": {"La": {"Vzz_1e21_V_per_m2": 0.0}, "Eu": {"Vzz_1e21_V_per_m2": 0.0}, "Co": {"Vzz_1e21_V_per_m2": 0.0}, "H": {"Vzz_1e21_V_per_m2": 0.36, "asymmetry": 0.25, "Vzz_axis": "along ⟨100⟩ (towards a neighbouring Co)", "isotope": "2H", "quadrupole_coupling_size_MHz": 0.025, "highest_NQR_line_MHz": 0.02}}}, "structure": {"cell": {"a": 7.292}, "sites": [["La", "4a", 0, 0, 0], ["Eu", "4b", 0.5, 0.5, 0.5], ["Co", "4c", 0.25, 0.25, 0.25], ["H", "24g", 0.0181, 0.25, 0.25]], "relaxed_in": "r²SCAN", "starting_structure": "a calculated one, made by putting other elements into a structure from the Materials Project or the Crystallography Open Database and relaxing it with the learned potential PET-OMat"}, "ground_state": {"method": "r²SCAN", "program": "dft", "energy_above_hull_meV_per_atom": 7, "magnetic_order": "ferromagnetic"}, "notes_on_the_results": {"notes": ["The remaining notes are on the crystal's structure and ground state.", "r²SCAN puts europium's filled 4f states too high, which often closes a gap, and then makes its magnetic order unreliable. In that functional the crystal's electrons nearly fill whole bands, so the real one may well be a semiconductor."]}, "run_times": {"this_property": ["r²SCAN single point with electric field gradients (9 atoms, 8×8×8 k-mesh, spin-polarised): 46 s on 4 vCPUs (Intel Xeon)."]}}